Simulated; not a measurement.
{"material": "amorphous Ge₀.₆Ga₀.₄O₁.₈ on 4H-SiC", "family": "amorphous insulators on GaN and silicon carbide", "design": {"channel": "4H-SiC", "host": "Ge", "guest": "Ga", "share": 0.4, "nitrogen": 0}, "what": "one periodic stack of amorphous Ge₀.₆Ga₀.₄O₁.₈ and 4H-SiC(0001), with two interfaces", "formula": "Ga16C120Ge24H24O84Si120", "method": "Quenched from the melt with the learned potential PET-MAD, and partly relaxed in r²SCAN with the channel's inner planes held. The barriers use this stack's line-up, HSE06 edges for the channel, and dielectric-dependent PBE0 edges for the vibrating glass. The channel is two mirrored halves, whose backs are capped with hydrogen and face each other across a gap.", "check_against_measurements": {"summary": "Barriers for holes were compared with 18 photoemission values from three groups, mostly of simple oxides on GaN. A change of insulator within one group's values was 0.63 eV off, against 1.03 eV for predicting no change, but among the metal oxides alone it was hardly better than predicting no change. Barriers for electrons failed the same check (1.6 eV off, no better than no change), and oxynitrides, the interface's own dipole and the other properties are unchecked.", "properties": {"barrier for holes": {"bar": "missed, with an error in a change of 0.63 eV, where 0.5 was allowed and predicting no change gives 1.03", "least_change_taken_as_resolved": "0.65 eV"}}, "failed": {"barrier for electrons": "an error in a change of 1.63 eV, against a bar of 0.50 and 1.60 for predicting no change"}}, "known_limit": "Against 12 measured cases on GaN and SiC, ten of this method's conduction edges were within about 0.8 eV, as often high as low. MgO's was about 3 eV too low, and that of an oxide of Al and Ti 1.5 eV too high. So a change in the barrier for electrons between insulators was no better than predicting none.", "caveats": ["By our own rule, a cell is partly crystallised if its cations' strongest Bragg peak is over half a perfect crystal's. Glassy ones have 0.15 to 0.4 of it, and some lie between.", "The hybrid's gaps of these glasses can miss those of real films by about 2 eV either way. Silica's is 9.9 eV against a measured 8.9 (Afanas'ev and Stesmans, 2000), and MgO's barriers on GaN are 2.3 eV for holes and 0.1 for electrons, against a measured 1.2 and 2.8 (Supardan and colleagues, 2019)."], "quench_ps": 13.8, "partly_crystallised": false, "strongest_bragg_peak_of_the_cations": 0.268, "barriers_ev": {"electrons": -0.497, "holes": 3.252}, "r2scan_gap_at_one_k_point_ev": 1.841, "largest_force_left_ev_angstrom": 0.146, "structure_from_learned_potential": {"lattice_angstrom": [[9.228, 5.328, 0.0], [-9.228, 5.328, 0.0], [0.0, 0.0, 46.682]], "sites_fractional": [["Si", 0.9964, 0.4966, 0.5881], ["Si", 0.1658, 0.8357, 0.587], ["Si", 0.0, 0.002, 0.5855], ["Si", 0.1765, 0.3363, 0.5887], ["Si", 0.3319, 0.6668, 0.5871], ["Si", 0.333, 0.1667, 0.5869], ["Si", 0.5025, 0.5023, 0.5864], ["Si", 0.6716, 0.8404, 0.5888], ["Si", 0.4993, 0.9996, 0.5863], ["Si", 0.6694, 0.3369, 0.5886], ["Si", 0.8347, 0.6685, 0.5863], ["Si", 0.8338, 0.1679, 0.5873], ["C", 0.1644, 0.6671, 0.5745], ["C", 0.3332, 0.001, 0.5733], ["C", 0.1686, 0.1688, 0.5733], ["C", 0.3358, 0.502, 0.5736], ["C", 0.5013, 0.8332, 0.5741], ["C", 0.5003, 0.3334, 0.5741], ["C", 0.6671, 0.6708, 0.574], ["C", 0.8343, 0.0028, 0.5734], ["C", 0.6675, 0.1689, 0.5742], ["C", 0.8336, 0.5002, 0.5732], ["C", 0.0008, 0.8356, 0.5729], ["C", 0.0049, 0.3333, 0.5749], ["Si", 0.1657, 0.6667, 0.5337], ["Si", 0.3332, 0.0003, 0.533], ["Si", 0.167, 0.1674, 0.5331], ["Si", 0.3335, 0.5002, 0.5332], ["Si", 0.5005, 0.833, 0.5335], ["Si", 0.5001, 0.3331, 0.5334], ["Si", 0.6664, 0.6677, 0.5335], ["Si", 0.8331, 0.0003, 0.5331], ["Si", 0.667, 0.1676, 0.5335], ["Si", 0.8333, 0.4997, 0.5333], ["Si", 0.0002, 0.8334, 0.5329], ["Si", 0.0011, 0.3331, 0.5339], ["C", 0.1667, 0.5, 0.5197], ["C", 0.3333, 0.8333, 0.5197], ["C", 0.1667, 1.0, 0.5197], ["C", 0.3333, 0.3333, 0.5197], ["C", 0.5, 0.6667, 0.5197], ["C", 0.5, 0.1667, 0.5197], ["C", 0.6667, 0.5, 0.5197], ["C", 0.8333, 0.8333, 0.5197], ["C", 0.6667, 1.0, 0.5197], ["C", 0.8333, 0.3333, 0.5197], ["C", 0.0, 0.6667, 0.5197], ["C", 0.0, 0.1667, 0.5197], ["Si", 0.1667, 0.5, 0.4792], ["Si", 0.3333, 0.8333, 0.4792], ["Si", 0.1667, 1.0, 0.4792], ["Si", 0.3333, 0.3333, 0.4792], ["Si", 0.5, 0.6667, 0.4792], ["Si", 0.5, 0.1667, 0.4792], ["Si", 0.6667, 0.5, 0.4792], ["Si", 0.8333, 0.8333, 0.4792], ["Si", 0.6667, 1.0, 0.4792], ["Si", 0.8333, 0.3333, 0.4792], ["Si", 0.0, 0.6667, 0.4792], ["Si", 0.0, 0.1667, 0.4792], ["C", 0.1667, 0.6667, 0.4657], ["C", 0.3333, 0.0, 0.4657], ["C", 0.1667, 0.1667, 0.4657], ["C", 0.3333, 0.5, 0.4657], ["C", 0.5, 0.8333, 0.4657], ["C", 0.5, 0.3333, 0.4657], ["C", 0.6667, 0.6667, 0.4657], ["C", 0.8333, 0.0, 0.4657], ["C", 0.6667, 0.1667, 0.4657], ["C", 0.8333, 0.5, 0.4657], ["C", 0.0, 0.8333, 0.4657], ["C", 0.0, 0.3333, 0.4657], ["Si", 0.1667, 0.6667, 0.4252], ["Si", 0.3333, 0.0, 0.4252], ["Si", 0.1667, 0.1667, 0.4252], ["Si", 0.3333, 0.5, 0.4252], ["Si", 0.5, 0.8333, 0.4252], ["Si", 0.5, 0.3333, 0.4252], ["Si", 0.6667, 0.6667, 0.4252], ["Si", 0.8333, 0.0, 0.4252], ["Si", 0.6667, 0.1667, 0.4252], ["Si", 0.8333, 0.5, 0.4252], ["Si", 0.0, 0.8333, 0.4252], ["Si", 0.0, 0.3333, 0.4252], ["C", 1.0, 0.5, 0.4119], ["C", 0.1667, 0.8333, 0.4119], ["C", 0.0, 0.0, 0.4119], ["C", 0.1667, 0.3333, 0.4119], ["C", 0.3333, 0.6667, 0.4119], ["C", 0.3333, 0.1667, 0.4119], ["C", 0.5, 0.5, 0.4119], ["C", 0.6667, 0.8333, 0.4119], ["C", 0.5, 1.0, 0.4119], ["C", 0.6667, 0.3333, 0.4119], ["C", 0.8333, 0.6667, 0.4119], ["C", 0.8333, 0.1667, 0.4119], ["Si", 1.0, 0.5, 0.3713], ["Si", 0.1667, 0.8333, 0.3713], ["Si", 0.0, 0.0, 0.3713], ["Si", 0.1667, 0.3333, 0.3713], ["Si", 0.3333, 0.6667, 0.3713], ["Si", 0.3333, 0.1667, 0.3713], ["Si", 0.5, 0.5, 0.3713], ["Si", 0.6667, 0.8333, 0.3713], ["Si", 0.5, 1.0, 0.3713], ["Si", 0.6667, 0.3333, 0.3713], ["Si", 0.8333, 0.6667, 0.3713], ["Si", 0.8333, 0.1667, 0.3713], ["C", 0.1667, 0.6667, 0.3578], ["C", 0.3333, 0.0, 0.3578], ["C", 0.1667, 0.1667, 0.3578], ["C", 0.3333, 0.5, 0.3578], ["C", 0.5, 0.8333, 0.3578], ["C", 0.5, 0.3333, 0.3578], ["C", 0.6667, 0.6667, 0.3578], ["C", 0.8333, 0.0, 0.3578], ["C", 0.6667, 0.1667, 0.3578], ["C", 0.8333, 0.5, 0.3578], ["C", 0.0, 0.8333, 0.3578], ["C", 0.0, 0.3333, 0.3578], ["H", 0.1667, 0.6667, 0.3349], ["H", 0.3333, 0.0, 0.3349], ["H", 0.1667, 0.1667, 0.3349], ["H", 0.3333, 0.5, 0.3349], ["H", 0.5, 0.8333, 0.3349], ["H", 0.5, 0.3333, 0.3349], ["H", 0.6667, 0.6667, 0.3349], ["H", 0.8333, 0.0, 0.3349], ["H", 0.6667, 0.1667, 0.3349], ["H", 0.8333, 0.5, 0.3349], ["H", 0.0, 0.8333, 0.3349], ["H", 0.0, 0.3333, 0.3349], ["Si", 0.9973, 0.5008, 0.9987], ["Si", 0.1638, 0.8365, 0.0008], ["Si", 0.0017, 0.0061, 0.0008], ["Si", 0.1687, 0.3427, 0.9987], ["Si", 0.337, 0.6767, 0.9986], ["Si", 0.3354, 0.1752, 0.0001], ["Si", 0.5026, 0.5021, 0.0016], ["Si", 0.6679, 0.835, 0.9998], ["Si", 0.4989, 0.0039, 0.0011], ["Si", 0.6642, 0.334, 0.0002], ["Si", 0.8347, 0.6706, 0.0005], ["Si", 0.8306, 0.1643, 0.9983], ["C", 0.1663, 0.6681, 0.0127], ["C", 0.3318, 0.0045, 0.0134], ["C", 0.1688, 0.1748, 0.013], ["C", 0.3356, 0.5074, 0.0124], ["C", 0.5018, 0.8379, 0.0134], ["C", 0.5009, 0.3359, 0.0147], ["C", 0.6685, 0.6694, 0.014], ["C", 0.8327, 0.0015, 0.0135], ["C", 0.6671, 0.169, 0.0132], ["C", 0.8322, 0.502, 0.0129], ["C", 0.9986, 0.8364, 0.0141], ["C", 0.9981, 0.334, 0.0121], ["Si", 0.1667, 0.6665, 0.0534], ["Si", 0.333, 0.001, 0.0539], ["Si", 0.1671, 0.1685, 0.0536], ["Si", 0.3333, 0.5014, 0.0535], ["Si", 0.5003, 0.8339, 0.0538], ["Si", 0.5002, 0.3335, 0.0544], ["Si", 0.6674, 0.6674, 0.0542], ["Si", 0.833, 0.0003, 0.0537], ["Si", 0.6672, 0.1671, 0.0537], ["Si", 0.8332, 0.5002, 0.0537], ["Si", 0.9995, 0.8336, 0.0542], ["Si", 0.9995, 0.3332, 0.0531], ["C", 0.1667, 0.5, 0.0673], ["C", 0.3333, 0.8333, 0.0673], ["C", 0.1667, 1.0, 0.0673], ["C", 0.3333, 0.3333, 0.0673], ["C", 0.5, 0.6667, 0.0673], ["C", 0.5, 0.1667, 0.0673], ["C", 0.6667, 0.5, 0.0673], ["C", 0.8333, 0.8333, 0.0673], ["C", 0.6667, 1.0, 0.0673], ["C", 0.8333, 0.3333, 0.0673], ["C", 0.0, 0.6667, 0.0673], ["C", 0.0, 0.1667, 0.0673], ["Si", 0.1667, 0.5, 0.1079], ["Si", 0.3333, 0.8333, 0.1079], ["Si", 0.1667, 1.0, 0.1079], ["Si", 0.3333, 0.3333, 0.1079], ["Si", 0.5, 0.6667, 0.1079], ["Si", 0.5, 0.1667, 0.1079], ["Si", 0.6667, 0.5, 0.1079], ["Si", 0.8333, 0.8333, 0.1079], ["Si", 0.6667, 1.0, 0.1079], ["Si", 0.8333, 0.3333, 0.1079], ["Si", 0.0, 0.6667, 0.1079], ["Si", 0.0, 0.1667, 0.1079], ["C", 0.1667, 0.6667, 0.1214], ["C", 0.3333, 0.0, 0.1214], ["C", 0.1667, 0.1667, 0.1214], ["C", 0.3333, 0.5, 0.1214], ["C", 0.5, 0.8333, 0.1214], ["C", 0.5, 0.3333, 0.1214], ["C", 0.6667, 0.6667, 0.1214], ["C", 0.8333, 0.0, 0.1214], ["C", 0.6667, 0.1667, 0.1214], ["C", 0.8333, 0.5, 0.1214], ["C", 0.0, 0.8333, 0.1214], ["C", 0.0, 0.3333, 0.1214], ["Si", 0.1667, 0.6667, 0.1618], ["Si", 0.3333, 0.0, 0.1618], ["Si", 0.1667, 0.1667, 0.1618], ["Si", 0.3333, 0.5, 0.1618], ["Si", 0.5, 0.8333, 0.1618], ["Si", 0.5, 0.3333, 0.1618], ["Si", 0.6667, 0.6667, 0.1618], ["Si", 0.8333, 0.0, 0.1618], ["Si", 0.6667, 0.1667, 0.1618], ["Si", 0.8333, 0.5, 0.1618], ["Si", 0.0, 0.8333, 0.1618], ["Si", 0.0, 0.3333, 0.1618], ["C", 1.0, 0.5, 0.1752], ["C", 0.1667, 0.8333, 0.1752], ["C", 0.0, 0.0, 0.1752], ["C", 0.1667, 0.3333, 0.1752], ["C", 0.3333, 0.6667, 0.1752], ["C", 0.3333, 0.1667, 0.1752], ["C", 0.5, 0.5, 0.1752], ["C", 0.6667, 0.8333, 0.1752], ["C", 0.5, 1.0, 0.1752], ["C", 0.6667, 0.3333, 0.1752], ["C", 0.8333, 0.6667, 0.1752], ["C", 0.8333, 0.1667, 0.1752], ["Si", 1.0, 0.5, 0.2157], ["Si", 0.1667, 0.8333, 0.2157], ["Si", 0.0, 0.0, 0.2157], ["Si", 0.1667, 0.3333, 0.2157], ["Si", 0.3333, 0.6667, 0.2157], ["Si", 0.3333, 0.1667, 0.2157], ["Si", 0.5, 0.5, 0.2157], ["Si", 0.6667, 0.8333, 0.2157], ["Si", 0.5, 1.0, 0.2157], ["Si", 0.6667, 0.3333, 0.2157], ["Si", 0.8333, 0.6667, 0.2157], ["Si", 0.8333, 0.1667, 0.2157], ["C", 0.1667, 0.6667, 0.2293], ["C", 0.3333, 0.0, 0.2293], ["C", 0.1667, 0.1667, 0.2293], ["C", 0.3333, 0.5, 0.2293], ["C", 0.5, 0.8333, 0.2293], ["C", 0.5, 0.3333, 0.2293], ["C", 0.6667, 0.6667, 0.2293], ["C", 0.8333, 0.0, 0.2293], ["C", 0.6667, 0.1667, 0.2293], ["C", 0.8333, 0.5, 0.2293], ["C", 0.0, 0.8333, 0.2293], ["C", 0.0, 0.3333, 0.2293], ["H", 0.1667, 0.6667, 0.2522], ["H", 0.3333, 0.0, 0.2522], ["H", 0.1667, 0.1667, 0.2522], ["H", 0.3333, 0.5, 0.2522], ["H", 0.5, 0.8333, 0.2522], ["H", 0.5, 0.3333, 0.2522], ["H", 0.6667, 0.6667, 0.2522], ["H", 0.8333, 0.0, 0.2522], ["H", 0.6667, 0.1667, 0.2522], ["H", 0.8333, 0.5, 0.2522], ["H", 0.0, 0.8333, 0.2522], ["H", 0.0, 0.3333, 0.2522], ["O", 0.1666, 0.8541, 0.6223], ["Ge", 0.1537, 0.9983, 0.6374], ["O", 0.1165, 0.745, 0.8635], ["O", 0.1574, 0.6767, 0.7584], ["O", 0.8247, 0.1513, 0.9638], ["O", 0.0891, 0.8688, 0.8207], ["Ga", 0.2523, 0.2126, 0.7543], ["O", 0.7988, 0.2727, 0.9124], ["O", 0.3989, 0.5248, 0.9176], ["O", 0.0076, 0.0089, 0.9667], ["Ga", 0.9354, 0.435, 0.928], ["Ge", 0.1258, 0.7228, 0.8232], ["O", 0.3487, 0.7002, 0.9629], ["O", 0.7749, 0.3169, 0.6803], ["O", 0.7979, 0.4883, 0.7294], ["Ga", 0.339, 0.774, 0.7731], ["Ga", 0.7008, 0.5205, 0.6421], ["O", 0.4923, 0.996, 0.6206], ["Ga", 0.6571, 0.6594, 0.948], ["O", 0.721, 0.0102, 0.7966], ["Ge", 0.8335, 0.8589, 0.8968], ["O", 0.5287, 0.3803, 0.6666], ["O", 0.4378, 0.1492, 0.9179], ["O", 0.326, 0.6623, 0.6215], ["O", 0.4689, 0.7117, 0.7731], ["O", 0.9836, 0.4786, 0.6224], ["O", 0.4358, 0.0862, 0.6707], ["O", 0.2134, 0.3451, 0.7369], ["O", 0.2524, 0.3591, 0.8204], ["O", 0.8101, 0.8928, 0.6766], ["Ge", 0.505, 0.2931, 0.9431], ["O", 0.7811, 0.2535, 0.8323], ["O", 0.3133, 0.1577, 0.6228], ["O", 0.9953, 0.4046, 0.7258], ["O", 0.4528, 0.2796, 0.7652], ["O", 0.4719, 0.9713, 0.7582], ["O", 0.8343, 0.6765, 0.9639], ["Ge", 0.6069, 0.4212, 0.7835], ["O", 0.9908, 0.883, 0.9169], ["Ga", 0.0848, 0.1438, 0.6849], ["Ga", 0.4253, 0.4155, 0.8375], ["O", 0.7936, 0.1776, 0.7417], ["O", 0.2944, 0.7695, 0.8114], ["O", 0.4932, 0.0057, 0.9658], ["Ga", 0.3344, 0.4776, 0.7075], ["O", 0.6438, 0.0076, 0.6701], ["Ge", 0.8698, 0.3819, 0.8054], ["O", 0.1686, 0.2367, 0.914], ["O", 0.8776, 0.7791, 0.7258], ["O", 0.1134, 0.4776, 0.6699], ["Ge", 0.7859, 0.0062, 0.6504], ["Ge", 0.0722, 0.8917, 0.8575], ["O", 0.9876, 0.5065, 0.9642], ["Ga", 0.4947, 0.9067, 0.8752], ["Ge", 0.1837, 0.68, 0.8955], ["Ge", 0.7693, 0.0806, 0.8309], ["O", 0.5872, 0.2248, 0.7176], ["O", 0.1286, 0.4912, 0.9119], ["Ga", 0.6606, 0.0039, 0.7608], ["O", 0.6523, 0.3236, 0.965], ["Ga", 0.4362, 0.1122, 0.743], ["O", 0.9812, 0.0882, 0.7201], ["O", 0.5096, 0.4967, 0.6221], ["Ga", 0.9536, 0.3408, 0.6494], ["Ge", 0.3821, 0.1367, 0.8823], ["O", 0.7441, 0.3727, 0.7802], ["Ga", 0.0108, 0.7515, 0.9411], ["Ge", 0.5789, 0.2555, 0.679], ["Ge", 0.0795, 0.2467, 0.8085], ["Ge", 0.4106, 0.8608, 0.9418], ["Ge", 0.128, 0.6002, 0.7243], ["O", 0.6914, 0.8659, 0.7391], ["O", 0.8586, 0.0233, 0.9115], ["O", 0.125, 0.0046, 0.673], ["O", 0.6724, 0.964, 0.8588], ["O", 0.5588, 0.9358, 0.9164], ["O", 0.5174, 0.498, 0.9668], ["O", 0.2648, 0.3054, 0.6819], ["O", 0.6626, 0.8188, 0.965], ["O", 0.4207, 0.3157, 0.8734], ["O", 0.3475, 0.2022, 0.9653], ["Ga", 0.7418, 0.0975, 0.9281], ["O", 0.6783, 0.7051, 0.909], ["O", 0.5169, 0.5554, 0.7228], ["O", 0.9464, 0.1718, 0.666], ["O", 0.9702, 0.5547, 0.82], ["O", 0.8293, 0.1649, 0.6228], ["O", 0.7825, 0.6071, 0.6754], ["O", 0.6595, 0.6008, 0.7742], ["O", 0.8313, 0.6714, 0.6204], ["O", 0.6896, 0.867, 0.6236], ["O", 0.0563, 0.6772, 0.7015], ["O", 0.9581, 0.1327, 0.8344], ["Ge", 0.5739, 0.669, 0.7518], ["O", 0.5593, 0.393, 0.819], ["Ge", 0.8773, 0.6389, 0.7059], ["O", 0.6006, 0.4456, 0.9192], ["Ge", 0.2219, 0.407, 0.9277], ["O", 0.2078, 0.3455, 0.6242], ["O", 0.8907, 0.8462, 0.8626], ["O", 0.1919, 0.0489, 0.875], ["O", 0.3305, 0.7966, 0.6695], ["O", 0.6733, 0.3499, 0.6234], ["Ge", 0.5122, 0.4988, 0.8933], ["Ga", 0.0383, 0.0734, 0.9312], ["Ga", 0.009, 0.2527, 0.7463], ["O", 0.157, 0.8388, 0.9664], ["O", 0.4002, 0.5593, 0.6671], ["O", 0.0059, 0.0052, 0.6208], ["O", 0.9957, 0.6232, 0.9121], ["O", 0.2665, 0.8315, 0.9193], ["O", 0.4472, 0.0427, 0.8636], ["Ge", 0.8361, 0.9067, 0.7133], ["O", 0.5201, 0.577, 0.8606], ["O", 0.1725, 0.3663, 0.9638], ["Ge", 0.2754, 0.621, 0.6576], ["O", 0.343, 0.7166, 0.8771], ["Ge", 0.473, 0.9556, 0.6566], ["Ge", 0.3652, 0.3923, 0.6487], ["Ge", 0.7949, 0.3262, 0.7206], ["O", 0.2548, 0.067, 0.7356], ["O", 0.9973, 0.338, 0.7889], ["O", 0.2924, 0.6233, 0.7136], ["O", 0.0812, 0.1599, 0.7762]]}, "structure_after_r2scan": {"lattice_angstrom": [[9.228, 5.328, 0.0], [-9.228, 5.328, 0.0], [0.0, 0.0, 46.682]], "sites_fractional": [["Si", 0.9959, 0.4939, 0.5881], ["Si", 0.1653, 0.8329, 0.5867], ["Si", 0.9991, 0.9992, 0.5855], ["Si", 0.1744, 0.3335, 0.5882], ["Si", 0.3313, 0.6638, 0.5869], ["Si", 0.3324, 0.1651, 0.5868], ["Si", 0.5018, 0.4993, 0.5862], ["Si", 0.6705, 0.8371, 0.5882], ["Si", 0.4983, 0.9963, 0.5863], ["Si", 0.6687, 0.3333, 0.5882], ["Si", 0.833, 0.6655, 0.5864], ["Si", 0.8332, 0.1649, 0.5871], ["C", 0.164, 0.6645, 0.5747], ["C", 0.3331, 0.9993, 0.5735], ["C", 0.1677, 0.1662, 0.5733], ["C", 0.3352, 0.4996, 0.5736], ["C", 0.5002, 0.8307, 0.574], ["C", 0.4999, 0.3309, 0.574], ["C", 0.6661, 0.668, 0.5739], ["C", 0.8339, 0.0004, 0.5733], ["C", 0.6665, 0.1656, 0.5743], ["C", 0.8332, 0.4981, 0.5733], ["C", 0.9997, 0.8327, 0.573], ["C", 0.0034, 0.3308, 0.5747], ["Si", 0.1656, 0.6663, 0.5336], ["Si", 0.3332, 0.0002, 0.533], ["Si", 0.1669, 0.167, 0.533], ["Si", 0.3336, 0.4998, 0.5331], ["Si", 0.5003, 0.8325, 0.5334], ["Si", 0.4999, 0.3325, 0.5333], ["Si", 0.6661, 0.6671, 0.5333], ["Si", 0.8332, 1.0, 0.533], ["Si", 0.6668, 0.167, 0.5335], ["Si", 0.8333, 0.4994, 0.5333], ["Si", 0.9999, 0.8329, 0.5329], ["Si", 0.0009, 0.3326, 0.5337], ["C", 0.1667, 0.5, 0.5197], ["C", 0.3333, 0.8333, 0.5197], ["C", 0.1667, 1.0, 0.5197], ["C", 0.3333, 0.3333, 0.5197], ["C", 0.5, 0.6667, 0.5197], ["C", 0.5, 0.1667, 0.5197], ["C", 0.6667, 0.5, 0.5197], ["C", 0.8333, 0.8333, 0.5197], ["C", 0.6667, 1.0, 0.5197], ["C", 0.8333, 0.3333, 0.5197], ["C", 0.0, 0.6667, 0.5197], ["C", 0.0, 0.1667, 0.5197], ["Si", 0.1667, 0.5, 0.4792], ["Si", 0.3333, 0.8333, 0.4792], ["Si", 0.1667, 1.0, 0.4792], ["Si", 0.3333, 0.3333, 0.4792], ["Si", 0.5, 0.6667, 0.4792], ["Si", 0.5, 0.1667, 0.4792], ["Si", 0.6667, 0.5, 0.4792], ["Si", 0.8333, 0.8333, 0.4792], ["Si", 0.6667, 1.0, 0.4792], ["Si", 0.8333, 0.3333, 0.4792], ["Si", 0.0, 0.6667, 0.4792], ["Si", 0.0, 0.1667, 0.4792], ["C", 0.1667, 0.6667, 0.4657], ["C", 0.3333, 0.0, 0.4657], ["C", 0.1667, 0.1667, 0.4657], ["C", 0.3333, 0.5, 0.4657], ["C", 0.5, 0.8333, 0.4657], ["C", 0.5, 0.3333, 0.4657], ["C", 0.6667, 0.6667, 0.4657], ["C", 0.8333, 0.0, 0.4657], ["C", 0.6667, 0.1667, 0.4657], ["C", 0.8333, 0.5, 0.4657], ["C", 0.0, 0.8333, 0.4657], ["C", 0.0, 0.3333, 0.4657], ["Si", 0.1667, 0.6667, 0.4252], ["Si", 0.3333, 0.0, 0.4252], ["Si", 0.1667, 0.1667, 0.4252], ["Si", 0.3333, 0.5, 0.4252], ["Si", 0.5, 0.8333, 0.4252], ["Si", 0.5, 0.3333, 0.4252], ["Si", 0.6667, 0.6667, 0.4252], ["Si", 0.8333, 0.0, 0.4252], ["Si", 0.6667, 0.1667, 0.4252], ["Si", 0.8333, 0.5, 0.4252], ["Si", 0.0, 0.8333, 0.4252], ["Si", 0.0, 0.3333, 0.4252], ["C", 1.0, 0.5, 0.4119], ["C", 0.1667, 0.8333, 0.4119], ["C", 0.0, 0.0, 0.4119], ["C", 0.1667, 0.3333, 0.4119], ["C", 0.3333, 0.6667, 0.4119], ["C", 0.3333, 0.1667, 0.4119], ["C", 0.5, 0.5, 0.4119], ["C", 0.6667, 0.8333, 0.4119], ["C", 0.5, 1.0, 0.4119], ["C", 0.6667, 0.3333, 0.4119], ["C", 0.8333, 0.6667, 0.4119], ["C", 0.8333, 0.1667, 0.4119], ["Si", 1.0, 0.5, 0.3713], ["Si", 0.1667, 0.8333, 0.3713], ["Si", 0.0, 0.0, 0.3713], ["Si", 0.1667, 0.3333, 0.3713], ["Si", 0.3333, 0.6667, 0.3713], ["Si", 0.3333, 0.1667, 0.3713], ["Si", 0.5, 0.5, 0.3713], ["Si", 0.6667, 0.8333, 0.3713], ["Si", 0.5, 1.0, 0.3713], ["Si", 0.6667, 0.3333, 0.3713], ["Si", 0.8333, 0.6667, 0.3713], ["Si", 0.8333, 0.1667, 0.3713], ["C", 0.1667, 0.6667, 0.3578], ["C", 0.3333, 0.0, 0.3578], ["C", 0.1667, 0.1667, 0.3578], ["C", 0.3333, 0.5, 0.3578], ["C", 0.5, 0.8333, 0.3578], ["C", 0.5, 0.3333, 0.3578], ["C", 0.6667, 0.6667, 0.3578], ["C", 0.8333, 0.0, 0.3578], ["C", 0.6667, 0.1667, 0.3578], ["C", 0.8333, 0.5, 0.3578], ["C", 0.0, 0.8333, 0.3578], ["C", 0.0, 0.3333, 0.3578], ["H", 0.1667, 0.6667, 0.3349], ["H", 0.3333, 0.0, 0.3349], ["H", 0.1667, 0.1667, 0.3349], ["H", 0.3333, 0.5, 0.3349], ["H", 0.5, 0.8333, 0.3349], ["H", 0.5, 0.3333, 0.3349], ["H", 0.6667, 0.6667, 0.3349], ["H", 0.8333, 0.0, 0.3349], ["H", 0.6667, 0.1667, 0.3349], ["H", 0.8333, 0.5, 0.3349], ["H", 0.0, 0.8333, 0.3349], ["H", 0.0, 0.3333, 0.3349], ["Si", 0.9966, 0.4993, 0.9988], ["Si", 0.1637, 0.8345, 0.0007], ["Si", 0.0007, 0.0031, 0.0008], ["Si", 0.1675, 0.3392, 0.9989], ["Si", 0.3359, 0.6732, 0.999], ["Si", 0.3345, 0.1725, 0.0001], ["Si", 0.5016, 0.5003, 0.0012], ["Si", 0.6677, 0.8345, 0.0001], ["Si", 0.4981, 0.0012, 0.001], ["Si", 0.6634, 0.331, 0.0002], ["Si", 0.8339, 0.6682, 0.0008], ["Si", 0.8305, 0.1623, 0.9986], ["C", 0.1658, 0.6663, 0.0126], ["C", 0.3316, 0.0026, 0.0132], ["C", 0.1679, 0.1721, 0.0129], ["C", 0.3345, 0.5043, 0.0124], ["C", 0.5009, 0.8358, 0.0135], ["C", 0.5003, 0.3341, 0.0144], ["C", 0.6677, 0.6681, 0.0139], ["C", 0.8328, 0.0002, 0.0136], ["C", 0.6664, 0.1665, 0.0132], ["C", 0.8313, 0.4995, 0.0129], ["C", 0.9986, 0.8344, 0.0141], ["C", 0.9978, 0.3328, 0.012], ["Si", 0.1665, 0.6661, 0.0534], ["Si", 0.3329, 0.0006, 0.0538], ["Si", 0.167, 0.1681, 0.0536], ["Si", 0.3332, 0.5009, 0.0535], ["Si", 0.5001, 0.8336, 0.0539], ["Si", 0.5001, 0.3332, 0.0543], ["Si", 0.6672, 0.6671, 0.0541], ["Si", 0.8329, 1.0, 0.0538], ["Si", 0.6669, 0.1665, 0.0538], ["Si", 0.8328, 0.4997, 0.0537], ["Si", 0.9994, 0.8332, 0.0542], ["Si", 0.9994, 0.3329, 0.0532], ["C", 0.1667, 0.5, 0.0673], ["C", 0.3333, 0.8333, 0.0673], ["C", 0.1667, 1.0, 0.0673], ["C", 0.3333, 0.3333, 0.0673], ["C", 0.5, 0.6667, 0.0673], ["C", 0.5, 0.1667, 0.0673], ["C", 0.6667, 0.5, 0.0673], ["C", 0.8333, 0.8333, 0.0673], ["C", 0.6667, 1.0, 0.0673], ["C", 0.8333, 0.3333, 0.0673], ["C", 0.0, 0.6667, 0.0673], ["C", 0.0, 0.1667, 0.0673], ["Si", 0.1667, 0.5, 0.1079], ["Si", 0.3333, 0.8333, 0.1079], ["Si", 0.1667, 1.0, 0.1079], ["Si", 0.3333, 0.3333, 0.1079], ["Si", 0.5, 0.6667, 0.1079], ["Si", 0.5, 0.1667, 0.1079], ["Si", 0.6667, 0.5, 0.1079], ["Si", 0.8333, 0.8333, 0.1079], ["Si", 0.6667, 1.0, 0.1079], ["Si", 0.8333, 0.3333, 0.1079], ["Si", 0.0, 0.6667, 0.1079], ["Si", 0.0, 0.1667, 0.1079], ["C", 0.1667, 0.6667, 0.1214], ["C", 0.3333, 0.0, 0.1214], ["C", 0.1667, 0.1667, 0.1214], ["C", 0.3333, 0.5, 0.1214], ["C", 0.5, 0.8333, 0.1214], ["C", 0.5, 0.3333, 0.1214], ["C", 0.6667, 0.6667, 0.1214], ["C", 0.8333, 0.0, 0.1214], ["C", 0.6667, 0.1667, 0.1214], ["C", 0.8333, 0.5, 0.1214], ["C", 0.0, 0.8333, 0.1214], ["C", 0.0, 0.3333, 0.1214], ["Si", 0.1667, 0.6667, 0.1618], ["Si", 0.3333, 0.0, 0.1618], ["Si", 0.1667, 0.1667, 0.1618], ["Si", 0.3333, 0.5, 0.1618], ["Si", 0.5, 0.8333, 0.1618], ["Si", 0.5, 0.3333, 0.1618], ["Si", 0.6667, 0.6667, 0.1618], ["Si", 0.8333, 0.0, 0.1618], ["Si", 0.6667, 0.1667, 0.1618], ["Si", 0.8333, 0.5, 0.1618], ["Si", 0.0, 0.8333, 0.1618], ["Si", 0.0, 0.3333, 0.1618], ["C", 1.0, 0.5, 0.1752], ["C", 0.1667, 0.8333, 0.1752], ["C", 0.0, 0.0, 0.1752], ["C", 0.1667, 0.3333, 0.1752], ["C", 0.3333, 0.6667, 0.1752], ["C", 0.3333, 0.1667, 0.1752], ["C", 0.5, 0.5, 0.1752], ["C", 0.6667, 0.8333, 0.1752], ["C", 0.5, 1.0, 0.1752], ["C", 0.6667, 0.3333, 0.1752], ["C", 0.8333, 0.6667, 0.1752], ["C", 0.8333, 0.1667, 0.1752], ["Si", 1.0, 0.5, 0.2157], ["Si", 0.1667, 0.8333, 0.2157], ["Si", 0.0, 0.0, 0.2157], ["Si", 0.1667, 0.3333, 0.2157], ["Si", 0.3333, 0.6667, 0.2157], ["Si", 0.3333, 0.1667, 0.2157], ["Si", 0.5, 0.5, 0.2157], ["Si", 0.6667, 0.8333, 0.2157], ["Si", 0.5, 1.0, 0.2157], ["Si", 0.6667, 0.3333, 0.2157], ["Si", 0.8333, 0.6667, 0.2157], ["Si", 0.8333, 0.1667, 0.2157], ["C", 0.1667, 0.6667, 0.2293], ["C", 0.3333, 0.0, 0.2293], ["C", 0.1667, 0.1667, 0.2293], ["C", 0.3333, 0.5, 0.2293], ["C", 0.5, 0.8333, 0.2293], ["C", 0.5, 0.3333, 0.2293], ["C", 0.6667, 0.6667, 0.2293], ["C", 0.8333, 0.0, 0.2293], ["C", 0.6667, 0.1667, 0.2293], ["C", 0.8333, 0.5, 0.2293], ["C", 0.0, 0.8333, 0.2293], ["C", 0.0, 0.3333, 0.2293], ["H", 0.1667, 0.6667, 0.2522], ["H", 0.3333, 0.0, 0.2522], ["H", 0.1667, 0.1667, 0.2522], ["H", 0.3333, 0.5, 0.2522], ["H", 0.5, 0.8333, 0.2522], ["H", 0.5, 0.3333, 0.2522], ["H", 0.6667, 0.6667, 0.2522], ["H", 0.8333, 0.0, 0.2522], ["H", 0.6667, 0.1667, 0.2522], ["H", 0.8333, 0.5, 0.2522], ["H", 0.0, 0.8333, 0.2522], ["H", 0.0, 0.3333, 0.2522], ["O", 0.168, 0.8513, 0.6222], ["Ge", 0.1527, 0.9932, 0.6371], ["O", 0.1126, 0.7225, 0.8636], ["O", 0.1565, 0.6471, 0.7603], ["O", 0.8258, 0.1495, 0.9639], ["O", 0.0806, 0.8427, 0.8209], ["Ga", 0.2518, 0.1899, 0.7536], ["O", 0.7977, 0.2568, 0.9126], ["O", 0.3928, 0.5078, 0.9163], ["O", 0.0041, 0.0026, 0.9667], ["Ga", 0.931, 0.4198, 0.9287], ["Ge", 0.1252, 0.7024, 0.8234], ["O", 0.3486, 0.693, 0.9631], ["O", 0.7751, 0.3, 0.6802], ["O", 0.7965, 0.4664, 0.7294], ["Ga", 0.3399, 0.7526, 0.7735], ["Ga", 0.6997, 0.5114, 0.6419], ["O", 0.4902, 0.989, 0.6207], ["Ga", 0.6577, 0.6613, 0.9495], ["O", 0.7191, 0.9873, 0.7962], ["Ge", 0.8309, 0.8399, 0.8976], ["O", 0.5324, 0.3717, 0.6671], ["O", 0.4287, 0.1258, 0.9181], ["O", 0.3266, 0.6578, 0.6215], ["O", 0.471, 0.6917, 0.7735], ["O", 0.9847, 0.4732, 0.6225], ["O", 0.4351, 0.0755, 0.6703], ["O", 0.2122, 0.3201, 0.7355], ["O", 0.2494, 0.3391, 0.8209], ["O", 0.8059, 0.8772, 0.6757], ["Ge", 0.5022, 0.2727, 0.9426], ["O", 0.78, 0.2301, 0.8321], ["O", 0.312, 0.1589, 0.6233], ["O", 0.9939, 0.3825, 0.726], ["O", 0.4537, 0.2579, 0.7643], ["O", 0.4709, 0.9486, 0.758], ["O", 0.8326, 0.6717, 0.9642], ["Ge", 0.6048, 0.3991, 0.7832], ["O", 0.9879, 0.8649, 0.9175], ["Ga", 0.0823, 0.1305, 0.6845], ["Ga", 0.4226, 0.3929, 0.838], ["O", 0.7922, 0.1556, 0.7415], ["O", 0.2958, 0.7558, 0.8118], ["O", 0.4918, 0.0001, 0.9655], ["Ga", 0.3353, 0.4589, 0.7064], ["O", 0.6414, 0.9952, 0.6698], ["Ge", 0.8698, 0.3598, 0.8055], ["O", 0.1639, 0.2208, 0.9138], ["O", 0.87, 0.7565, 0.7253], ["O", 0.1118, 0.4672, 0.6699], ["Ge", 0.7847, 0.9968, 0.65], ["Ge", 0.0649, 0.8666, 0.8577], ["O", 0.9862, 0.5072, 0.9639], ["Ga", 0.4914, 0.8879, 0.8756], ["Ge", 0.1803, 0.6615, 0.8962], ["Ge", 0.7665, 0.0566, 0.8306], ["O", 0.5867, 0.2036, 0.7171], ["O", 0.1239, 0.4742, 0.9122], ["Ga", 0.6595, 0.9814, 0.7603], ["O", 0.6515, 0.316, 0.9648], ["Ga", 0.4364, 0.0897, 0.7424], ["O", 0.9787, 0.0669, 0.7198], ["O", 0.5071, 0.4875, 0.622], ["Ga", 0.9554, 0.3311, 0.6484], ["Ge", 0.3754, 0.1149, 0.8823], ["O", 0.7445, 0.3536, 0.7806], ["Ga", 0.0084, 0.7322, 0.9422], ["Ge", 0.5809, 0.244, 0.6784], ["Ge", 0.078, 0.2241, 0.8084], ["Ge", 0.4087, 0.8525, 0.9422], ["Ge", 0.1282, 0.5775, 0.7255], ["O", 0.6895, 0.8445, 0.7385], ["O", 0.8549, 0.0054, 0.9117], ["O", 0.1212, 0.9907, 0.6729], ["O", 0.6671, 0.9417, 0.8584], ["O", 0.5563, 0.9231, 0.9165], ["O", 0.5166, 0.4991, 0.9664], ["O", 0.2639, 0.2891, 0.6805], ["O", 0.6637, 0.8219, 0.965], ["O", 0.4131, 0.293, 0.8733], ["O", 0.3463, 0.1969, 0.9649], ["Ga", 0.7405, 0.0819, 0.9289], ["O", 0.6747, 0.6872, 0.9099], ["O", 0.5161, 0.5344, 0.7226], ["O", 0.9445, 0.1603, 0.6664], ["O", 0.9739, 0.5306, 0.8208], ["O", 0.8308, 0.1594, 0.6229], ["O", 0.8045, 0.5912, 0.6739], ["O", 0.6577, 0.5785, 0.774], ["O", 0.8255, 0.6656, 0.6206], ["O", 0.6879, 0.8609, 0.6232], ["O", 0.0615, 0.6649, 0.7045], ["O", 0.9548, 0.1065, 0.8337], ["Ge", 0.5734, 0.648, 0.7515], ["O", 0.5525, 0.3679, 0.8184], ["Ge", 0.8796, 0.6192, 0.7064], ["O", 0.5941, 0.4213, 0.9185], ["Ge", 0.2189, 0.3909, 0.9278], ["O", 0.2035, 0.3409, 0.6238], ["O", 0.8844, 0.8221, 0.8633], ["O", 0.1853, 0.026, 0.8746], ["O", 0.3331, 0.783, 0.6705], ["O", 0.6729, 0.3426, 0.6232], ["Ge", 0.5098, 0.4807, 0.8937], ["Ga", 0.037, 0.0565, 0.9309], ["Ga", 0.0086, 0.2302, 0.7457], ["O", 0.1577, 0.8349, 0.966], ["O", 0.3962, 0.5434, 0.6666], ["O", 0.0055, 0.0019, 0.621], ["O", 0.9925, 0.6074, 0.9122], ["O", 0.2637, 0.8158, 0.9192], ["O", 0.4418, 0.0219, 0.8636], ["Ge", 0.8333, 0.8862, 0.7122], ["O", 0.5234, 0.5562, 0.8604], ["O", 0.1685, 0.3582, 0.9637], ["Ge", 0.2741, 0.6084, 0.657], ["O", 0.3396, 0.6984, 0.8775], ["Ge", 0.4704, 0.9428, 0.6563], ["Ge", 0.3605, 0.3769, 0.6471], ["Ge", 0.7935, 0.3042, 0.7203], ["O", 0.2525, 0.0401, 0.7363], ["O", 0.9951, 0.3142, 0.7889], ["O", 0.2931, 0.6022, 0.715], ["O", 0.0832, 0.1408, 0.7759]]}, "definitions": "The barrier for holes is the channel's valence edge less the insulator's, and that for electrons is the insulator's conduction edge less the channel's. By our own rule, the glass's valence edge passes over one filled level for every 20 anions, which in oxides usually puts it 0.2 to 0.7 eV under the highest, and with nitrogen can put it further. Its conduction edge passes over up to as many empty levels that are spread over fewer than ten atoms.", "run_times": ["r²SCAN and HSE06 on the channel's crystal (8 atoms): 8 s on 16 vCPUs (Intel Xeon).", "melt, quench and vibrations of the glass with PET-MAD, 6 runs (112 atoms): 1,883 to 3,172 s each on 4 vCPUs (AMD EPYC).", "r²SCAN relaxation of the glass in the DFT code, 6 runs (112 atoms): 170 to 503 s each on 16 vCPUs (AMD EPYC, Intel Xeon).", "levels of the glass in the DFT code, once with HSE06 and twice with dielectric-dependent PBE0, 6 runs (112 atoms): 434 to 572 s each on 16 vCPUs (AMD EPYC).", "melt and quench of the insulator on the channel with PET-MAD, 10 runs (292 atoms): 1,064 to 2,584 s each on 16 vCPUs (AMD EPYC).", "r²SCAN relaxation of the stack in the DFT code, 10 runs (388 atoms): 235 to 606 s each on 16 vCPUs (AMD EPYC, Intel Xeon)."]}